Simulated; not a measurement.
{"formula": "Zr3NbBi", "space_group": "C2/m", "property": "orbital make-up of the electronic states", "method": {"name": "r²SCAN, with Löwdin's projections of the states", "program": "our DFT code", "known_error": "In our tests on 61 crystals, our DFT code and VASP agreed within 0.05 eV on a centre and 1 point on a share nine times in ten, but another choice of orbitals often changes a share by 10 to 60% of itself, and typically moves a centre by 0.1 eV, or by 0.3 for an early metal's d and 0.7 for a metal's p."}, "notes": ["Our DFT code projects the states on free atoms' orbitals, made orthogonal by Löwdin's method, and our own script averages over energy, so counts and shares are approximate.", "A shell's centre is the mean energy of the middle 80% of its filled states, over all its element's atoms, and its marks are the means around their 10% and 90% points. Its count includes its share of the bonds, so a formally empty shell has one too.", "Energies are from the Fermi level, and states are counted down to −17 eV. A shell may have gaps between its marks, so its centre is a mean and needn't be a level. Weight in a distant band can pull a mark far out, and the centre too.", "Densities of states are of both spins, and are converged to about 5%, except beside narrow peaks and in dips. Those at the Fermi level are averaged over about 0.1 eV, so beside a steep edge they take in its tail.", "The rest of the states lies in shells that aren't named, such as most elements' outer s, or in no orbital, as between the atoms. Most metals' empty p shells aren't projected on, so their neighbours' counts and shares take in part of that weight.", "These states are calculated without spin–orbit coupling, which would split Bi 6p."], "structure": {"cell": {"a": 11.145, "b": 3.694, "c": 11.147, "beta": 94.53}, "sites": [["Zr", "4i", 0.0347, 0, 0.3548], ["Zr", "4i", 0.2507, 0, 0.7207], ["Zr", "4i", 0.4318, 0, 0.1326], ["Nb", "4i", 0.3385, 0, 0.4674], ["Bi", "4i", 0.1404, 0, 0.0869]], "relaxed_in": "r²SCAN", "starting_structure": "a calculated one from the Alexandria database"}, "values": {"filled_shells": {"Zr 4d": {"electrons_per_atom": 3.0, "centre_eV": -1.56, "lower_mark_eV": -3.6, "upper_mark_eV": -0.4}, "Nb 4d": {"electrons_per_atom": 4.3, "centre_eV": -1.53, "lower_mark_eV": -2.8, "upper_mark_eV": -0.4}, "Bi 6s": {"electrons_per_atom": 1.6, "centre_eV": -11.49, "lower_mark_eV": -12.4, "upper_mark_eV": -8.3}, "Bi 6p": {"electrons_per_atom": 3.6, "centre_eV": -3.19, "lower_mark_eV": -5.0, "upper_mark_eV": -1.1}}, "states_at_the_fermi_level_per_eV_per_atom": 0.75, "mean_states_per_eV_per_atom_in_ranges_from_the_fermi_level": {"−1.5 to 0 eV": 1.12, "−0.3 to 0 eV": 0.68, "0 to 0.3 eV": 0.96, "0 to 1.5 eV": 0.93}, "shares_at_the_fermi_level_percent": {"Zr 4d": 57, "Nb 4d": 27, "Bi 6p": 3, "the rest": 13}, "states_at_the_fermi_level_per_eV_per_atom_of_its_element": {"Zr 4d": 0.7, "Nb 4d": 0.99, "Bi 6s": 0.014, "Bi 6p": 0.13}}, "ground_state": {"method": "r²SCAN", "program": "our DFT code", "energy_above_hull_meV_per_atom": 95, "magnetic_order": "none"}, "notes_on_the_results": {"notes": ["Within 1.5 eV of the Fermi level the density of states, per eV and atom and averaged over about 0.1 eV, is highest (1.38) at −0.60 eV. It stays above half of that from −2.98 to −0.23 eV, which reaches beyond those 1.5 eV. Within 1.5 eV of the Fermi level it is lowest (0.64) at +0.55 eV."]}, "run_times": {"this_property": ["Our DFT code, r²SCAN single point with density of states (10 atoms, 400 k-points, 2,166-point k-mesh for the density of states): 51 s on 16 vCPUs (AMD EPYC)."]}}